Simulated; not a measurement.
{"material": "Al3Lu", "structure_type": "L12", "space_group": "Pm-3m (221)", "method": "Plane-wave PAW DFT, on a perfect, fully ordered crystal. r²SCAN, PBEsol and RPBE each relaxed it at 0 K within its space group, and searched its primitive cell for a lower electronic or magnetic state. Each keeps its own lattice. The main method is r²SCAN, whose lattice and moments any further method takes, with no such search. Spin–orbit coupling is left out unless it's named. The linearised Boltzmann equation was solved with harmonic phonons and their couplings from density-functional perturbation theory. It leaves out thermal expansion, anharmonicity, defects, and scattering by other electrons or by spins. A mean resistivity is that of the mean conductivity. A mean free path is the Fermi surface's ρλ over the resistivity, unless it's weighted by the current.", "lab_check": "This method missed its lab check. At room temperature the main method differed from the measured phonon-limited resistivities of 10 compounds by a factor of 1.6 on average (7 too low). Studies of one compound can differ by 70%. It differed from 16 less certain values, most of which include defects' resistance, by a factor of 1.9 on average (15 too low).", "conventional_cell_by_method": {"r²SCAN": {"a_A": 4.1599}, "PBEsol": {"a_A": 4.1444}, "RPBE": {"a_A": 4.2226}}, "primitive_cell_in_r²SCAN": {"vectors_A": [[4.1599, 0.0, 0.0], [0.0, 4.1599, 0.0], [0.0, 0.0, 4.1599]], "fractional_sites": [["Lu", 0.0, 0.0, 0.0], ["Al", 0.0, 0.5, 0.5], ["Al", 0.5, 0.5, 0.0], ["Al", 0.5, 0.0, 0.5]]}, "by_method": {"r²SCAN": {"resistivity_uohm_cm": {"295 K": 6.77, "373 K": 8.91, "673 K": 17.0}, "at_295_K": {"mean_free_path_nm": 19.6, "current_weighted_mean_free_path_nm": 21.0}, "on_the_0_K_Fermi_surface": {"electron_phonon_coupling": 0.238, "transport_coupling": 0.242, "log_mean_phonon_meV": 23.6, "squared_plasma_energy_eV2": 38.6}}, "PBEsol": {"resistivity_uohm_cm": {"295 K": 7.37, "373 K": 9.59, "673 K": 17.7}, "at_295_K": {"mean_free_path_nm": 17.1, "current_weighted_mean_free_path_nm": 18.6}, "on_the_0_K_Fermi_surface": {"electron_phonon_coupling": 0.262, "transport_coupling": 0.264, "log_mean_phonon_meV": 22.7, "squared_plasma_energy_eV2": 37.4}}, "RPBE": {"resistivity_uohm_cm": {"295 K": 9.11, "373 K": 11.8, "673 K": 21.5}, "at_295_K": {"mean_free_path_nm": 13.7, "current_weighted_mean_free_path_nm": 15.0}, "on_the_0_K_Fermi_surface": {"electron_phonon_coupling": 0.328, "transport_coupling": 0.332, "log_mean_phonon_meV": 21.0, "squared_plasma_energy_eV2": 36.6}}, "r²SCAN with spin–orbit coupling": {"resistivity_uohm_cm": {"295 K": 6.94, "373 K": 9.12, "673 K": 17.3}, "at_295_K": {"mean_free_path_nm": 19.2, "current_weighted_mean_free_path_nm": 20.6}, "on_the_0_K_Fermi_surface": {"electron_phonon_coupling": 0.24, "transport_coupling": 0.244, "log_mean_phonon_meV": 23.6, "squared_plasma_energy_eV2": 38.2}}}, "mean_resistivity_at_295_K": {"range_across_methods_as_percent_of_their_mean": 31.0, "over_copper's_in_the_same_functional": {"r²SCAN": 4.08, "PBEsol": 4.54, "RPBE": 4.89, "r²SCAN with spin–orbit coupling": 4.18}}, "convergence_in_r²SCAN_at_295_K": {"meshes": {"electrons": [16, 16, 16], "phonons": [4, 4, 4], "scattering": [16, 16, 16]}, "compared_with": "only a scattering mesh of half the divisions", "largest_change_of_the_resistivity_along_an_axis_percent": 0.4}, "run_times": ["r²SCAN relaxation of the crystal, with a search for lower electronic states, in the DFT code (4 atoms): 17 s on 16 vCPUs (AMD EPYC).", "PBEsol relaxation of the crystal, with a search for lower electronic states, in the DFT code (4 atoms): 15 s on 32 vCPUs (AMD EPYC).", "RPBE relaxation of the crystal, with a search for lower electronic states, in the DFT code (4 atoms): 17 s on 32 vCPUs (AMD EPYC).", "r²SCAN phonons and phonon-limited resistivity, in the DFT code, 2 runs (4 atoms): 255 to 394 s each on 32 vCPUs (AMD EPYC).", "PBEsol phonons and phonon-limited resistivity, in the DFT code, 2 runs (4 atoms): 234 to 311 s each on 32 vCPUs (AMD EPYC).", "RPBE phonons and phonon-limited resistivity, in the DFT code, 2 runs (4 atoms): 124 to 129 s each on 32 vCPUs (AMD EPYC).", "r²SCAN with spin–orbit coupling phonons and phonon-limited resistivity, in the DFT code, 2 runs (4 atoms): 1,115 to 1,454 s each on 32 vCPUs (AMD EPYC)."]}